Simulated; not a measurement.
{"material": "amorphous In₆₈Sn₃₂ oxide", "family": "amorphous oxide semiconductors", "design": {"base": "In", "second": "Sn", "second_percent": 32, "third": null, "third_percent": 0, "fourth": null, "fourth_percent": 0}, "nominal_atomic_percent": {"In": 25.56, "O": 62.41, "Sn": 12.03}, "method": "One cell of this glass, which learned potentials quenched from the melt and DFT then relaxed. One cell's values scatter about the glass's. Springs kept the hot anions from pairing. So fast a quench leaves more disorder than a real glass has, and the composition may really crystallise or unmix. VASP then calculated the cells in r²SCAN+rVV10 at one k-point, without spin. A learned potential proposes how the ions follow a strain or a field, and directions in which it slides are pinned. That can leave one cell's modulus a fifth too high. The moduli are Voigt's averages, an upper bound. Neighbours are counted within 1.32 times the cation's usual distance to its three nearest anions, and their means are over the cations. The mean bond length averages each kind of bond's median. The formation energy is from the elements' crystals and molecules, with no correction. The electrons' responses are plain r²SCAN's. The spectrum is of independent electrons on a finer mesh, with the empty bands raised by HSE06's shift. Tauc's line is fitted where α is 30,000 to 200,000 per cm, and no gap is given where it ends well below the cells' lowest transitions. The index is at 633 nm, from ε∞ in a finite field, with that spectrum's dispersion.", "check_against_measurements": {"summary": "Against measurements on dense films and bulk glasses of oxides and oxynitrides, this method's mean error, and its root-mean-square error in a change, were: density 1% low and 5% (45 cases); Young's modulus 18% low and 21% (29 cases); index 1% high and 3% (34 cases); dielectric constant κ 3% low and 37% (76 cases); Tauc gap 13% low and 23% (31 cases, and 1 with no value). Over amorphous materials of all sorts, they were 1% high and 2% for 50 bond lengths, and 1% high and 13% for 53 coordination numbers. No formation energy or thermal conductivity was compared.", "properties": {"density": {"bar": "met", "least_change_taken_as_resolved": "12%"}, "Young's modulus": {"bar": "missed, with an error in a change of 21% (23% among films), against a bar of 11% and 64% for predicting no change", "least_change_taken_as_resolved": "26%"}, "refractive index": {"bar": "missed, with an error in a change of 4.1% among films, against a bar of 3.5% and 19% for predicting no change", "least_change_taken_as_resolved": "7%"}, "dielectric constant κ": {"bar": "missed, with an error in a change of 37% (45% among films), against a bar of 15% and 90% for predicting no change", "least_change_taken_as_resolved": "57%"}, "mean bond length": {"bar": "missed, with an error in a change of 2.7% among films, against a bar of 2% and 22% for predicting no change", "least_change_taken_as_resolved": "4%"}, "mean coordination number": {"bar": "missed, with an error in a change of 13% (15% among films), against a bar of 10% and 69% for predicting no change", "least_change_taken_as_resolved": "17%"}}}, "atoms_in_the_cell": {"In": 26, "O": 63, "Sn": 12}, "density_g_per_cm3": 6.752, "youngs_modulus_gpa": 100.946, "mean_coordination": 5.711, "mean_bond_length_angstrom": 2.132, "formation_energy_ev_per_atom": -1.768, "bulk_modulus_gpa": 91.371, "shear_modulus_gpa": 38.357, "failures": [], "structure_from_the_learned_potential": {"cubic_cell_side_angstrom": 11.021, "positions_angstrom": {"In": [[1.74, 7.57, 5.895], [5.908, 1.976, 5.253], [7.672, 8.332, 3.603], [3.506, 0.981, 2.565], [3.408, 8.62, 8.63], [4.985, 6.594, 3.439], [0.767, 2.71, 9.674], [0.394, 5.862, 3.24], [2.42, 7.529, 1.061], [5.139, 9.362, 0.306], [7.726, 5.584, 6.036], [1.041, 10.383, 7.248], [3.391, 4.529, 5.842], [9.535, 0.235, 9.158], [0.812, 9.704, 3.352], [5.278, 5.983, 0.173], [0.259, 5.046, 6.978], [4.362, 9.809, 4.871], [3.058, 5.03, 8.903], [2.929, 4.118, 2.487], [1.804, 10.751, 10.982], [9.148, 10.243, 1.034], [10.611, 2.241, 1.824], [7.572, 7.892, 8.879], [4.56, 2.118, 10.584], [9.256, 0.725, 4.57]], "O": [[5.147, 1.398, 8.696], [8.918, 8.412, 1.925], [9.443, 6.598, 10.197], [5.345, 0.383, 3.613], [0.34, 10.28, 9.514], [3.46, 8.623, 6.366], [4.252, 2.669, 6.188], [8.514, 7.292, 5.238], [0.222, 0.898, 3.516], [6.993, 6.133, 7.95], [9.987, 10.566, 7.126], [1.947, 0.879, 6.143], [7.332, 4.922, 0.534], [6.951, 3.513, 6.661], [4.588, 5.009, 7.456], [2.198, 5.917, 7.123], [8.914, 9.745, 4.497], [1.307, 8.355, 8.006], [9.648, 7.649, 7.814], [0.249, 6.264, 5.234], [0.909, 4.827, 9.254], [3.21, 5.602, 4.087], [7.912, 3.52, 9.131], [9.338, 4.517, 6.905], [6.733, 7.513, 10.798], [0.609, 3.682, 3.181], [9.278, 1.206, 0.085], [6.354, 2.635, 3.321], [5.688, 8.365, 4.207], [4.994, 4.208, 9.99], [1.781, 5.424, 1.232], [8.621, 0.659, 2.596], [2.776, 2.729, 8.962], [0.434, 9.181, 5.407], [3.591, 2.649, 1.277], [5.462, 9.379, 9.133], [0.822, 7.379, 10.722], [1.141, 1.651, 0.401], [8.961, 9.31, 10.019], [10.374, 2.039, 8.359], [6.514, 2.089, 0.508], [2.843, 10.243, 3.465], [10.321, 3.637, 0.017], [10.018, 5.868, 1.71], [6.346, 5.138, 4.497], [2.762, 10.798, 8.505], [6.812, 10.198, 1.253], [7.451, 9.259, 7.262], [1.442, 7.7, 2.932], [0.275, 10.069, 1.369], [8.627, 3.285, 2.057], [2.866, 2.48, 3.884], [10.128, 2.278, 5.565], [2.995, 9.075, 10.753], [7.212, 6.504, 2.537], [7.782, 1.013, 8.473], [4.489, 7.601, 1.52], [3.752, 6.74, 9.852], [1.536, 3.588, 6.221], [5.002, 4.95, 2.027], [4.071, 0.222, 0.617], [5.01, 0.125, 6.406], [7.701, 1.176, 5.88]], "Sn": [[6.315, 10.825, 7.922], [8.744, 2.549, 7.2], [6.967, 4.415, 2.634], [1.054, 2.277, 4.827], [10.73, 8.303, 9.385], [0.052, 5.53, 11.017], [6.212, 4.318, 8.367], [3.465, 1.378, 7.487], [6.696, 0.964, 2.171], [8.26, 3.072, 0.017], [8.357, 6.785, 0.88], [9.323, 8.871, 6.245]]}}, "structure_relaxed_by_dft": {"cubic_cell_side_angstrom": 11.004, "positions_angstrom": {"In": [[1.757, 7.554, 5.864], [5.896, 1.989, 5.241], [7.652, 8.341, 3.577], [3.49, 0.984, 2.569], [3.411, 8.597, 8.614], [4.968, 6.588, 3.438], [0.758, 2.705, 9.654], [0.381, 5.855, 3.253], [2.412, 7.524, 1.06], [5.14, 9.337, 0.304], [7.703, 5.569, 6.019], [1.046, 10.368, 7.23], [3.39, 4.527, 5.83], [9.521, 0.231, 9.141], [0.79, 9.685, 3.347], [5.267, 5.976, 0.175], [0.247, 5.072, 6.988], [4.353, 9.803, 4.862], [3.051, 5.027, 8.891], [2.911, 4.12, 2.485], [1.824, 10.743, 10.951], [9.148, 10.221, 1.03], [10.607, 2.24, 1.825], [7.561, 7.873, 8.862], [4.545, 2.114, 10.573], [9.243, 0.722, 4.562]], "O": [[5.156, 1.408, 8.686], [8.927, 8.39, 1.919], [9.422, 6.567, 10.173], [5.328, 0.369, 3.612], [0.347, 10.271, 9.499], [3.464, 8.623, 6.363], [4.243, 2.671, 6.188], [8.471, 7.281, 5.217], [0.235, 0.905, 3.51], [6.987, 6.113, 7.944], [9.97, 10.533, 7.115], [1.945, 0.892, 6.143], [7.318, 4.904, 0.534], [6.934, 3.498, 6.65], [4.585, 4.996, 7.454], [2.205, 5.924, 7.114], [8.942, 9.718, 4.463], [1.314, 8.339, 7.993], [9.65, 7.614, 7.791], [0.223, 6.275, 5.238], [0.902, 4.825, 9.237], [3.178, 5.624, 4.088], [7.907, 3.511, 9.12], [9.32, 4.51, 6.878], [6.723, 7.505, 10.785], [0.618, 3.685, 3.174], [9.263, 1.199, 0.079], [6.316, 2.624, 3.295], [5.676, 8.36, 4.199], [4.983, 4.198, 9.99], [1.789, 5.414, 1.199], [8.605, 0.649, 2.588], [2.773, 2.726, 8.959], [0.445, 9.166, 5.398], [3.572, 2.649, 1.278], [5.468, 9.372, 9.119], [0.805, 7.378, 10.716], [1.138, 1.646, 0.399], [8.948, 9.285, 9.999], [10.361, 2.028, 8.336], [6.504, 2.068, 0.503], [2.818, 10.236, 3.475], [10.302, 3.63, 0.019], [10.004, 5.854, 1.713], [6.304, 5.108, 4.495], [2.76, 10.787, 8.508], [6.811, 10.154, 1.262], [7.452, 9.243, 7.241], [1.435, 7.683, 2.934], [0.29, 10.056, 1.359], [8.619, 3.281, 2.076], [2.876, 2.496, 3.895], [10.11, 2.278, 5.556], [2.997, 9.056, 10.728], [7.198, 6.491, 2.541], [7.775, 1.013, 8.451], [4.479, 7.593, 1.53], [3.751, 6.734, 9.836], [1.518, 3.613, 6.21], [4.98, 4.939, 2.027], [4.083, 0.214, 0.63], [4.994, 0.125, 6.402], [7.68, 1.161, 5.858]], "Sn": [[6.314, 10.811, 7.899], [8.733, 2.547, 7.183], [6.938, 4.402, 2.625], [1.054, 2.284, 4.83], [10.722, 8.297, 9.359], [0.049, 5.521, 11.0], [6.204, 4.3, 8.365], [3.466, 1.38, 7.486], [6.678, 0.941, 2.164], [8.248, 3.059, 0.023], [8.345, 6.767, 0.879], [9.32, 8.839, 6.221]]}}, "run_times": ["melt and quench on the learned potential PET-MAD-S 1.6 (with VASP's single points, to correct its pressure), 6 runs (96 to 101 atoms): 2,353 to 6,083 s each on 16 vCPUs (AMD EPYC, Intel Xeon).", "r²SCAN+rVV10 relaxation in VASP, 6 runs (96 to 101 atoms): 545 to 4,155 s each on 16 vCPUs (AMD EPYC).", "r²SCAN response to a field in VASP, 4 runs (96 to 101 atoms): 1,360 to 4,954 s each on 16 vCPUs (AMD EPYC, Intel Xeon).", "r²SCAN+rVV10 force constants in VASP, 4 runs (96 to 101 atoms): 788 to 1,242 s each on 16 vCPUs (AMD EPYC, Intel Xeon).", "r²SCAN+rVV10 elastic constants in VASP, 6 runs (96 to 101 atoms): 815 to 2,564 s each on 16 vCPUs (AMD EPYC, Intel Xeon).", "HSE06 levels in VASP, 4 runs (96 to 101 atoms): 264 to 328 s each on 16 vCPUs (AMD EPYC).", "r²SCAN optical spectrum in VASP, 4 runs (96 to 101 atoms): 1,048 to 2,046 s each on 16 vCPUs (AMD EPYC)."]}